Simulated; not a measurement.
{"formula": "NaLa2OsO6", "space_group": "P2_1/c", "property": "surface energy and band edges", "of": {"face": "(0 0 1)", "terminations": ["half a plane of O, with O at 0.10 Å and NaOs at 0.50 Å beneath it as cut", "half a plane of O, with O at 1.36 Å and 2 La at 1.52 Å beneath it as cut"]}, "method": {"name": "r²SCAN on a slab", "program": "dft"}, "notes": ["The cut leaves half of one plane on each side, and a face that ends in a whole plane can have very different values.", "The slab's two sides differ, so its energy and stress are their means, and any pair of numbers is in the order of the terminations.", "The slab is bare and stoichiometric. A learned potential (PET-OMat) chose its cut.", "The values leave out spin–orbit coupling.", "The remaining notes are on the crystal's structure and ground state.", "With spin–orbit coupling a gap in r²SCAN is usually too narrow, so it needn't be nearer the real one than the gap without.", "The magnetic orders were compared without spin–orbit coupling, which is strong on Os, and can change which is lowest.", "r²SCAN can choose the wrong magnetic order, or give one to a crystal that really has none."], "caution": "Some of these results are doubtful; see the notes after them.", "values": {"mean_surface_energy_J_per_m2": null, "ionisation_energy_eV": null, "electron_affinity_eV": null}, "structure": {"cell": {"a": 5.619, "b": 5.951, "c": 9.771, "beta": 124.52}, "sites": [["Na", "2a", 0, 0, 0], ["La", "4e", 0.2311, 0.0641, 0.7476], ["Os", "2d", 0.5, 0, 0.5], ["O", "4e", 0.1638, 0.176, 0.4511], ["O", "4e", 0.269, 0.7215, 0.4383], ["O", "4e", 0.3765, 0.0425, 0.269]], "relaxed_in": "r²SCAN", "starting_structure": "a measured one from the Crystallography Open Database", "slab": {"atoms": 120, "thickness_A": 24.2, "surface_cell": {"a": 8.19, "b": 8.19, "gamma": 93.3}}}, "ground_state": {"method": "r²SCAN", "program": "dft", "energy_above_hull_meV_per_atom": 0, "magnetic_order": "antiferromagnetic"}, "notes_on_the_results": {"notes": ["As cut, the slab has an electric field inside, from a polar cut or from charge that passes between its sides, and it wasn't relaxed. Another termination of this face needn't have one. Such a field tilts a slab's levels, and makes its energy depend on its thickness. So its figures are unreliable, and none is given as a value.", "The cut breaks 16.4 La–O (2.42 to 2.90 Å), 4.5 Na–O (2.27 to 2.33 Å) and 4.5 Os–O (1.97 to 1.98 Å) bonds per nm², for the two new faces together.", "The remaining notes are on the crystal's structure and ground state.", "The ground state's band edges weren't searched for again with spin–orbit coupling, so its gap with that may be too wide.", "Without a U, the gap in r²SCAN of a compound with moments on an open d shell can be several times too narrow."], "on_the_method": {"known_error": "None applies, since it gives no value."}}, "run_times": {"this_property": ["The learned potential PET-OMat, first guess at the structure, which DFT may not use (40 atoms): 10 s on 4 vCPUs (AMD EPYC).", "The learned potential PET-OMat, screening and relaxations of candidate slabs, 5 runs: from 1.9 min (at most 96 atoms, 1 face) to 14 min (at most 200 atoms, 8 faces) on 16 vCPUs, summing to 27 min.", "r²SCAN relaxation in a fixed cell, 8 runs (spin-polarised, cell with vacuum): from 91 s (80 atoms, 4 k-points, 6 steps) to 3.2 min (120 atoms, 6 k-points, 7 steps) on 16 vCPUs, summing to 18 min.", "r²SCAN single point, 19 runs (spin-polarised): from 13 s (40 atoms, 30 k-points) to 6.1 min (120 atoms, 9 k-points, cell with vacuum) on 16 vCPUs, summing to 36 min.", "r²SCAN single point (120 atoms, 49 k-points, spin-polarised, cell with vacuum): 5.4 min on 32 vCPUs (AMD EPYC).", "r²SCAN single point with band energies, 5 runs (spin-polarised): from 11 s (40 atoms, 16 k-points, bands at 1 k-point) to 7.8 min (120 atoms, 12 k-points, bands at 17 k-points, cell with vacuum) on 16 vCPUs (AMD EPYC), summing to 24 min.", "HSE06 single point with band energies (40 atoms, 16 k-points, bands at 1 k-point, spin-polarised): 50 s on 32 vCPUs (Intel Xeon).", "HSE06 single point, 4 runs (80 atoms, 4 k-points, spin-polarised, cell with vacuum): 4.2 to 9.8 min each on 16 vCPUs, summing to 24 min.", "Together these used 38 vCPU-hours.", "These runs were for 6 cuts of its faces together."]}}